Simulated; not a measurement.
{"formula": "LaAuO", "space_group": "P4/nmm", "property": "point defect", "of": {"defect": "interstitial H"}, "method": {"name": "r²SCAN supercell at one k-point, searched from several starting structures in PBEsol, corrected for its size, and set against HSE06's band edges", "program": "VASP 6.6.1, with our DFT code for the band edges and the permittivity, and pydefect 0.10.1 for the correction", "known_error": "Hydrogen's levels were 0.07 eV from measured ones on average in eight semiconductors; formation energies were 0.5 eV off for Schottky and Frenkel pairs, nearly all in halides, and a like calculation of neutral oxygen vacancies was 0.8 eV off."}, "notes": ["Charges from +1 to −1 were calculated, in a supercell of 48 atoms whose images lie 11.1 Å apart. There, at one mean-value k-point, away from Γ, VASP relaxed eleven defect structures with PBEsol, and then, with r²SCAN, the best at each charge that the defect held. A relaxation stops, often at its first step in the second functional, once it is predicted to gain under 4 meV more in the first or 8 meV in the second, and that gain is counted. One that runs out of steps may have up to 50 meV left. The size correction (after Kumagai and Oba) uses a static permittivity of 19 to 27 by axis.", "H₂ is taken as no richer than at 1000 K and 1 bar, and all else is at 0 K. Steam and hydrogen's other gaseous compounds are counted only as solids at 0 K, so in a crystal that hydrogen reduces easily the true formation energy is higher.", "Only its likeliest places were calculated, so a lower one may have been missed. Only the nearest neighbours are listed, so longer bonds may be left out."], "caution": "Some of these results are doubtful; see the notes after them.", "values": {"host_band_gap_eV": 0.38, "stable_charges": [1, 0], "transition_levels": [{"charges": "+1/0", "above_valence_band_eV": 0.37, "below_conduction_band_eV": 0.01, "kind": "shallow donor"}], "formation_energy_with_fermi_level_at_valence_band_top_eV": {"+1": 0.55, "0": 0.92, "-1": 1.7}, "formation_energy_with_fermi_level_in_mid_gap_eV": 0.74, "growth_for_these_energies": {"favours_the_defect": "most", "chemical_potentials_from_elements_at_0_K_eV": {"H": -0.71}, "in_equilibrium_with": ["H₂ gas at 1000 K and 1 bar"]}}, "structure": {"origin_choice": 2, "cell": {"a": 4.05, "c": 7.562}, "sites": [["La", "2c", 0.25, 0.25, 0.1633], ["Au", "2c", 0.25, 0.25, 0.587], ["O", "2a", 0.75, 0.25, 0]], "relaxed_in": "r²SCAN", "starting_structure": "a calculated one, made by putting other elements into a structure from the Materials Project or the Crystallography Open Database and relaxing it with the learned potential PET-OMat"}, "ground_state": {"method": "r²SCAN", "program": "our DFT code", "energy_above_hull_meV_per_atom": 0, "magnetic_order": "none"}, "notes_on_the_results": {"notes": ["The perfect crystal gains by a distortion that a defect or a carrier set off in another calculation, so it is probably unstable at 0 K, and these numbers are for the undistorted form.", "Aligned by the mean electrostatic potential, HSE06's valence-band top lies 0.01 eV below r²SCAN's, and its conduction-band bottom 0.12 eV below r²SCAN's, whose gap is 0.49 eV with the supercell's settings. These values leave out spin–orbit coupling, which narrows the ground state's gap by 0.04 eV. Unless it is said below, a deep level stays put while those edges move, so its depth changes by that edge's shift.", "The level (+1/0) is shallow: no deeper state of its electron was found by a search that began in PBEsol, and a hydrogen-like model with a calculated band mass of 0.38 free-electron masses binds it by under 0.01 eV. No negative state was found to be stable in the gap (though the crossing (+1/−1) lies only 0.20 eV inside the conduction band).", "At a charge of +1, it has 1 Au at 1.64 Å, and one Au atom has moved 0.8 Å away from it.", "At a charge of −1 it or the atoms near it can rearrange, but the best such structure that was found misses being stable by 0.40 eV where it comes nearest: it has 1 Au at 1.69 Å.", "Much of the conduction-band bottom lies on La, whose 4f levels r²SCAN misplaces, so the defect's levels are less sure than usual.", "The remaining notes are on the crystal's structure and ground state.", "In r²SCAN, a gap as narrow as this crystal's is often half the real one, or less."]}, "run_times": {"this_property": ["Our DFT code, r²SCAN single point (6 atoms, 64 k-points): 5 s on 4 vCPUs (Intel Xeon 6975P-C).", "Our DFT code, HSE06 single point with band energies (6 atoms, 128 k-points, bands at 3 k-points): 47 s on 16 vCPUs (AMD EPYC).", "Our DFT code, r²SCAN single point with band energies (6 atoms, 144 k-points, bands at 4 k-points): 7 s on 4 vCPUs (AMD EPYC).", "Our DFT code, r²SCAN DFPT Γ-point phonons, permittivity and Born charges with their ground state (6 atoms, 192 k-points, 1,183-point k-mesh for the density and further k-points of its own for the field's response): 78 s on 4 vCPUs (Intel Xeon 6975P-C).", "pydefect, finite-size charge corrections, 11 runs: 1 to 2 s each on 4 vCPUs (AMD EPYC), summing to 21 s.", "Its runs, timed or not, include those on the perfect crystal, and any on an element, but not those behind its hull of competing phases."]}}